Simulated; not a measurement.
{"formula": "Sc3CuC4", "space_group": "Immm", "property": "Bader charges", "method": {"name": "r²SCAN, with Bader's analysis of the density", "program": "our DFT code", "known_error": "In our tests on over 100 crystals, our DFT code's and VASP's mean charges of an element differed by 0.01 e in the median, and by about 0.3 e at most, in perchlorates, where our DFT code's match a calculation with all the electrons."}, "notes": ["Sites are numbered by element in the order of the structure's list, and are given only where an element's atoms differ by 0.05 e or more.", "A Bader charge is not an oxidation state: in a salt it's usually smaller, and in an alloy it also counts how the atoms share the space.", "Our own script averages the atoms' charges, and gives any maximum of the density on a bond between two like atoms of a non-metal or metalloid to those atoms.", "Electrons between the atoms, as in an electride, count as an atom's unless the density has a maximum there."], "values": {"mean_charges_e": {"Sc": 1.66, "Cu": -0.01, "C": -1.24}, "charges_of_unlike_sites_e": {"Sc1": 1.62, "Sc2": 1.68}, "mean_basin_volumes_Å3": {"Sc": 9.7, "Cu": 12.9, "C": 12.4}}, "structure": {"cell": {"a": 3.388, "b": 4.466, "c": 12.116}, "sites": [["Sc", "2a", 0, 0, 0], ["Sc", "4j", 0.5, 0, 0.3141], ["Cu", "2c", 0.5, 0.5, 0], ["C", "8l", 0, 0.342, 0.3702]], "relaxed_in": "r²SCAN", "starting_structure": "a calculated one from the Alexandria database"}, "ground_state": {"method": "r²SCAN", "program": "our DFT code", "energy_above_hull_meV_per_atom": 49, "magnetic_order": "none"}, "run_times": {"this_property": ["Our DFT code, r²SCAN single point with Bader charges (8 atoms, 960 k-points): 20 s on 4 vCPUs (AMD EPYC)."]}}